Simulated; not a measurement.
{"formula": "Na2BeB2O5", "space_group": "C2/c", "property": "spin–orbit splittings at the band edges", "method": {"name": "r²SCAN with spin–orbit coupling", "program": "dft", "known_error": "In our tests on 11 semiconductors with no atom heavier than tellurium, r²SCAN's split-off energies were typically 5% under the measured ones (in Carrier and Wei, arXiv:cond-mat/0403409), while its gaps are usually too narrow, and its spin splittings have had only one test against measurement (Sakano et al., arXiv:1205.3005)."}, "notes": ["The bands, and so the gap, were made self-consistent with spin–orbit coupling, with no atom moved.", "The crystal has an inversion, which with time reversal keeps every level twofold, so no band's spins are split.", "Coordinates of k are in the reciprocal axes of the conventional cell.", "The remaining notes are on the crystal's structure and ground state.", "The gap in r²SCAN is typically 20 to 30% too narrow, by our tests."], "structure": {"cell": {"a": 5.782, "b": 8.143, "c": 8.868, "beta": 100.28}, "sites": [["Na", "8f", 0.0148, 0.1948, 0.0749], ["Be", "4e", 0, 0.7904, 0.25], ["B", "8f", 0.1652, 0.4928, 0.6768], ["O", "4e", 0, 0.4267, 0.25], ["O", "8f", 0.1559, 0.3277, 0.6588], ["O", "8f", 0.1697, 0.0888, 0.8722]], "relaxed_in": "r²SCAN", "starting_structure": "a measured one from the Crystallography Open Database"}, "values": {"r²SCAN_gap_without_the_coupling_eV": 5.62, "r²SCAN_gap_with_the_coupling_eV": 5.62, "valence_top_at": "near k = (0.16, 0.02, −0.54)", "conduction_bottom_at": "Γ", "valence_spin_splitting_meV": 0, "valence_spin_splitting_coefficient_α_eV_Å": 0, "conduction_spin_splitting_meV": 0, "conduction_spin_splitting_coefficient_α_eV_Å": 0}, "ground_state": {"method": "r²SCAN", "program": "dft", "energy_above_hull_meV_per_atom": 0, "magnetic_order": "none"}, "notes_on_the_results": {"notes": ["Without the coupling, neither edge is a threefold level that lies clear of the other bands, so no split-off energy is given."]}, "run_times": {"this_property": ["r²SCAN+SOC single point with band energies (20 atoms, 42 k-points, with a search for the band edges over many further k-points): 21 s on 16 vCPUs (AMD EPYC)."]}}